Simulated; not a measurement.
{"formula": "Tb2ErTm3", "space_group": "C2/c", "property": "vacancy", "of": {"defect": "Tb vacancy", "charge": 0}, "method": {"name": "r²SCAN supercell, relaxed in a fixed cell", "program": "our DFT code", "known_error": "In 25 pure metals the vacancy's energy was 0.3 eV from the measured one on average and up to 1.1 eV off; no alloy or metallic compound was checked, and of magnetic compounds only two oxides, whose O vacancies were 0.3 and 0.9 eV too high."}, "notes": ["The remaining notes are on the crystal's structure and ground state.", "Tb, Er and Tm are calculated as trivalent, with their 4f electrons held in the core, so those moments and levels are left out. Their PAW files are pslibrary's, regenerated with an added f projector that was set by agreement with VASP.", "r²SCAN can give a metal moments that are too large, or that the real one lacks, and can choose the wrong order."], "caution": "Some of these results are doubtful; see the notes after them.", "values": {"formation_energy_with_its_atom_put_in_its_element_eV": null, "element_as": null, "change_of_net_moment_without_4f_moments_muB": null}, "structure": {"cell": {"a": 17.258, "b": 7.066, "c": 6.115, "beta": 90.03}, "sites": [["Tb", "8f", 0.1673, 0.1252, 0.4161], ["Er", "4e", 0, 0.3752, 0.25], ["Tm", "4e", 0, 0.8749, 0.25], ["Tm", "8f", 0.167, 0.3752, 0.9171]], "relaxed_in": "r²SCAN", "starting_structure": "a calculated one from the Alexandria database"}, "ground_state": {"method": "r²SCAN", "program": "our DFT code", "energy_above_hull_meV_per_atom": 52, "magnetic_order_without_4f_moments": "ferromagnetic", "kind_of_order_is_decided_in_this_method": false}, "notes_on_the_results": {"notes": ["Those differ slightly, which adds to the error of any difference between the runs, and can by itself fail a check.", "Its energy isn't settled. Its run on the final, finer k-points didn't finish, which leaves only its energy on the relaxation's. It changes the moments of atoms over 6.1 Å away by up to 0.3 μB, so the supercell has left the crystal's magnetic state. In a supercell of 48 atoms that repeats every 9.3 Å, the calculation gave 1.46 eV for the vacancy, against hcp Tb (space group P6_3/mmc; taken without spin, though weak 5d moments would lower that metal by about 20 meV per atom in r²SCAN with 4f frozen). The cell's net moment changed by −3.09 μB. A lone vacancy's energy in this crystal may be very different, so nothing here counts as a value. A learned potential (PET-OMat) gave DFT its first guess.", "The remaining notes are on the crystal's structure and ground state.", "The magnetic order is undecided, since the runs disagree on how the lowest states rank."]}, "run_times": {"this_property": ["The learned potential PET-OMat, relaxations of a supercell with a vacancy (47 atoms, 1 defect position): 23 s on 16 vCPUs (AMD EPYC).", "Our DFT code, r²SCAN relaxation in a fixed cell, 5 runs (16 k-points, spin-polarised): from 19 min (47 atoms, 5 steps) to 39 min (47 atoms, 4 steps) on 16 vCPUs (Intel Xeon), summing to 2.4 h.", "Our DFT code, r²SCAN single point, 2 runs (12 atoms, spin-polarised): 45 s (64 k-points) and 11 min (384 k-points) on 16 vCPUs (Intel Xeon).", "Our DFT code, r²SCAN single point, with its SCF unconverged, 2 runs (47 atoms, 16 k-points, spin-polarised): 26 to 40 min each on 16 vCPUs (Intel Xeon).", "Our DFT code, r²SCAN single point, with its SCF unconverged, 2 runs (47 atoms, 96 k-points, spin-polarised): 3.0 to 4.0 h each on 32 vCPUs (Intel Xeon).", "Our DFT code, r²SCAN single point, 2 runs (47 atoms, 16 k-points, spin-polarised): 76 min to 1.7 h each on 32 vCPUs (Intel Xeon).", "Our DFT code, r²SCAN single point, out of memory (47 atoms, 96 k-points, spin-polarised): 4 s on 32 vCPUs (Intel Xeon).", "Together these used 379 vCPU-hours.", "Its runs, timed or not, include those on the perfect crystal, but not any shared ones behind its element's energy."]}}